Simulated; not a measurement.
{"material": "amorphous SiO₂/largely crystalline HfO₂ with an oxide layer of 50% Bi and 50% Sn, at 3.6×10¹⁴ cations/cm²", "family": "thinner and thicker dipole layers between amorphous silica and largely crystalline hafnia", "design": {"dopant": "Bi", "codopant": "Sn", "share": 50, "cations": 4}, "added_cations_1e14_per_cm2": {"Bi": 1.81, "Sn": 1.81}, "method": "Learned potentials made this structure. NEP89 quenched the two films, and PET-MAD relaxed them, and then, with every mass set to 25 u, melted the middle of the stack at 5000 K, held it at 3200 K for 4.5 ps, cooled it to 1400 K in 9 ps and then to 100 K, and relaxed it. r²SCAN at 500 eV (PAW, Γ point, dipole correction) then relaxed it for up to 12 steps, towards 0.12 eV/Å. Atoms tagged 0 stayed where the potentials put them, and those tagged 2 moved as one body. The undoped stacks' and crystalline oxides' values were calculated beforehand in the DFT code, with the same PAW files. A threshold shift is the vacuum step of a blank, which is the same stack with a layer of HfO₂, less this stack's. The blank's layer has as many cations as this one. What HSE06 adds to the blank is taken from a blank with eight. No cell was tested for whether bonds still join the silica to the hafnia.", "check_against_measurements": "At this dose the method failed its check. With La, Al and Y, mean shifts from the blank were 0.165 V off, where predicting no shift gives 0.166, though the three came out in the measured order. From the stack with no layer, which wasn't the check's zero, they were 0.05 V off. The measured values were interpolated or scaled from other doses, and the other elements and quantities are unchecked at this one. No measured shift was compared for Bi. No measured shift was compared for Sn.", "limits": "There is no silicon channel, gate metal or fixed charge, and the layer was put at the interface by hand. The potentials have no explicit long-range electrostatics. PET-MAD's energies favour large dipoles more than r²SCAN's do, so it probably exaggerates differences between layers. The slab's free faces can set its gap. The melt's height is fixed by an assumed volume for each oxide, which the added thickness mostly repeats.", "note": "This is one small glass. Its step scatters from glass to glass by 0.6 to 1.2 V, depending on the layer, so only the mean of many is a prediction. A state's shares are as the DFT code divides it among the atoms, and another division would give other shares.", "zero_of_the_shifts": "The blank only adds HfO₂ to HfO₂, which should shift nothing, yet its vacuum step lies 0.21 ± 0.05 V from that of the stack with no layer, for an unknown cause. So the zero of these shifts is unsure by about that much, and those from the blank were mostly more negative than the measured ones. This layer's mean shift is negative from the blank and positive from the stack with no layer, so the calculation doesn't show which way it moves a threshold.", "threshold_shift_of_all_cells_V": {"mean": -0.192, "standard_error": 0.061, "cells": 123, "mean_from_the_stack_with_no_layer": 0.01}, "r2SCAN": {"vacuum_step_hafnia_less_silica_eV": -0.827, "slab_gap_eV": 2.298, "highest_filled_state_shares": {"Si": 0.0, "O": 0.95, "Hf": 0.04, "Sn": 0.0, "Bi": 0.0}, "lowest_empty_state_shares": {"Si": 0.0, "O": 0.53, "Hf": 0.03, "Sn": 0.38, "Bi": 0.06}, "threshold_shift_V": -0.704, "largest_force_left_eV_per_angstrom": 0.3, "dopants": {"Bi": {"effective_coordination_number": 3.18, "oxygen_bond_angstrom": 2.134, "share_of_its_oxygens_on_Si": 0.29, "share_of_its_oxygens_on_Hf": 0.86}, "Sn": {"effective_coordination_number": 4.89, "oxygen_bond_angstrom": 2.016, "share_of_its_oxygens_on_Si": 0.0, "share_of_its_oxygens_on_Hf": 1.0}}, "Si_O_Si_bridges": 48, "oxygens_on_one_Si": 1, "O_O_bonds": 0}, "structure_from_the_learned_potentials": {"cell_angstrom": [10.5, 10.5, 28.0], "elements": "Si O O Si O O O O O O O O O O Si O O O O Si O Si O Si O O O Si O O Si O Si Si O O O O O Si O O Si Si Si Si Si O O O O O O Si Si O O O Si Si Si Si O O O O O O Si Si O O O O Hf O O Hf Hf O O Hf O O O O O Hf Hf O O Hf Hf O O Hf O O O O O Hf O O O Hf Hf Hf O O Hf O O O Hf O O O O O O O O Hf O Hf Hf Hf Hf O O O O O O O O Hf Hf Hf Hf O O O Sn O Bi O O Bi O O O O Sn", "tags": "10011111001101001000000010101101100110010001010000011001001111001111100122122122222111111222112121112121222112121222112211221121211122121222111111111111111", "positions_angstrom": [[5.293, 5.298, 9.941], [6.033, 1.217, 6.286], [3.886, 8.082, 8.601], [3.135, 4.266, 11.702], [1.335, 1.072, 11.995], [0.32, 6.582, 11.792], [10.31, 0.398, 9.799], [7.542, 2.274, 11.221], [4.447, 2.524, 8.012], [1.002, 2.716, 5.249], [6.24, 1.496, 17.178], [6.242, 4.74, 17.011], [8.086, 0.843, 7.971], [1.436, 7.84, 9.7], [3.244, 1.565, 8.542], [6.092, 9.52, 7.818], [1.509, 4.28, 11.525], [9.304, 9.105, 8.02], [6.905, 5.936, 6.014], [1.547, 9.244, 5.852], [5.449, 5.414, 8.264], [9.769, 4.477, 8.481], [0.288, 3.91, 7.381], [2.596, 6.413, 5.976], [6.532, 0.155, 12.38], [10.462, 9.365, 5.573], [7.933, 10.214, 10.243], [6.982, 0.121, 6.988], [4.98, 6.599, 10.899], [4.006, 4.328, 10.309], [2.14, 1.703, 5.863], [6.73, 4.64, 10.435], [4.108, 7.016, 12.38], [4.805, 9.402, 8.789], [7.857, 9.764, 5.919], [8.826, 3.398, 9.247], [2.705, 7.791, 11.962], [8.753, 5.523, 7.791], [1.642, 5.239, 5.377], [2.863, 1.455, 11.624], [5.622, 3.816, 6.113], [9.032, 7.354, 5.957], [8.516, 5.862, 6.227], [7.815, 0.709, 11.535], [4.952, 2.414, 6.461], [0.096, 0.185, 11.425], [9.152, 8.893, 6.385], [4.192, 6.049, 5.956], [2.104, 0.169, 5.311], [2.278, 7.878, 5.27], [9.487, 4.816, 5.366], [2.834, 1.79, 10.057], [0.437, 9.146, 11.718], [5.515, 5.344, 6.628], [2.284, 7.912, 8.353], [5.327, 9.651, 10.254], [2.138, 6.531, 7.53], [2.01, 1.713, 7.5], [8.963, 10.391, 8.986], [1.241, 7.822, 11.299], [0.153, 5.094, 11.182], [8.04, 3.706, 10.644], [3.814, 0.082, 8.379], [1.738, 9.137, 7.456], [0.142, 5.25, 9.579], [9.262, 0.599, 12.263], [5.185, 8.441, 12.479], [3.857, 0.268, 12.09], [5.199, 9.908, 11.806], [0.465, 4.179, 5.791], [3.65, 2.209, 5.514], [6.368, 6.17, 14.358], [7.319, 10.086, 22.685], [2.071, 3.075, 22.702], [7.605, 8.344, 18.558], [2.071, 10.079, 22.69], [4.514, 6.572, 22.751], [2.366, 8.278, 18.661], [5.943, 3.075, 21.211], [9.758, 3.079, 22.748], [7.318, 3.082, 22.678], [0.698, 10.08, 21.218], [9.76, 6.582, 22.742], [3.73, 1.572, 17.0], [0.517, 2.589, 15.051], [8.742, 10.09, 18.908], [6.21, 6.529, 19.048], [4.997, 10.319, 17.299], [7.69, 4.921, 18.637], [2.07, 6.582, 22.701], [4.514, 3.07, 22.746], [0.7, 3.081, 21.227], [2.134, 4.695, 18.617], [9.108, 1.221, 16.994], [10.083, 4.83, 20.933], [2.301, 1.37, 18.652], [2.107, 8.327, 20.739], [0.952, 10.08, 19.135], [6.254, 10.072, 18.992], [3.473, 3.073, 19.021], [7.355, 8.329, 20.734], [10.323, 6.649, 17.128], [10.082, 8.331, 20.927], [8.729, 3.233, 18.412], [2.11, 4.832, 20.746], [8.613, 8.33, 22.316], [3.363, 1.322, 22.324], [7.716, 1.405, 18.58], [3.5, 6.538, 19.024], [7.357, 4.837, 20.729], [9.814, 3.15, 16.459], [4.514, 10.072, 22.749], [8.764, 6.606, 18.782], [9.76, 10.08, 22.741], [8.61, 1.33, 22.313], [7.354, 1.33, 20.727], [3.476, 10.028, 18.6], [3.697, 4.751, 17.12], [10.082, 1.333, 20.929], [4.827, 1.323, 20.927], [3.362, 2.79, 12.389], [3.456, 7.821, 16.861], [4.832, 4.826, 20.936], [3.362, 8.322, 22.324], [6.28, 3.168, 19.126], [4.796, 6.465, 17.554], [8.61, 4.83, 22.316], [10.196, 10.061, 17.488], [5.944, 10.076, 21.216], [1.011, 2.972, 19.114], [4.609, 9.904, 15.414], [8.788, 5.298, 16.581], [2.107, 1.334, 20.739], [4.83, 8.324, 20.933], [0.665, 4.688, 17.208], [7.32, 6.581, 22.695], [1.232, 0.931, 16.986], [0.701, 6.58, 21.224], [5.949, 6.576, 21.221], [3.366, 4.823, 22.329], [2.211, 8.041, 15.227], [0.758, 6.762, 15.324], [6.07, 8.238, 17.095], [1.069, 8.485, 17.121], [7.374, 4.853, 15.229], [9.008, 8.409, 16.99], [2.138, 1.269, 15.036], [0.976, 6.603, 18.95], [3.631, 5.437, 12.679], [5.91, 8.39, 14.653], [8.251, 3.173, 15.12], [9.212, 4.404, 11.599], [3.962, 7.374, 14.166], [1.502, 9.771, 14.703], [4.918, 3.122, 17.614]]}, "structure_after_r2SCAN": {"cell_angstrom": [10.5, 10.5, 28.0], "elements": "Si O O Si O O O O O O O O O O Si O O O O Si O Si O Si O O O Si O O Si O Si Si O O O O O Si O O Si Si Si Si Si O O O O O O Si Si O O O Si Si Si Si O O O O O O Si Si O O O O Hf O O Hf Hf O O Hf O O O O O Hf Hf O O Hf Hf O O Hf O O O O O Hf O O O Hf Hf Hf O O Hf O O O Hf O O O O O O O O Hf O Hf Hf Hf Hf O O O O O O O O Hf Hf Hf Hf O O O Sn O Bi O O Bi O O O O Sn", "tags": "10011111001101001000000010101101100110010001010000011001001111001111100122122122222111111222112121112121222112121222112211221121211122121222111111111111111", "positions_angstrom": [[5.339, 5.181, 9.9], [6.033, 1.217, 6.286], [3.886, 8.082, 8.601], [3.059, 4.164, 11.563], [1.329, 1.003, 11.97], [0.495, 6.486, 11.836], [10.298, 0.328, 9.829], [7.65, 2.223, 11.264], [4.447, 2.524, 8.012], [1.002, 2.716, 5.249], [7.552, 0.352, 17.324], [7.499, 3.532, 17.249], [8.086, 0.843, 7.971], [1.488, 7.813, 9.731], [3.244, 1.565, 8.542], [6.092, 9.52, 7.818], [1.447, 4.072, 11.32], [9.304, 9.105, 8.02], [6.905, 5.936, 6.014], [1.547, 9.244, 5.852], [5.449, 5.414, 8.264], [9.769, 4.477, 8.481], [0.288, 3.91, 7.381], [2.596, 6.413, 5.976], [6.525, 0.141, 12.372], [10.462, 9.365, 5.573], [7.903, 10.179, 10.221], [6.982, 0.121, 6.988], [5.147, 6.478, 10.897], [4.032, 4.252, 10.234], [2.14, 1.703, 5.863], [6.759, 4.512, 10.394], [4.222, 6.892, 12.249], [4.805, 9.402, 8.789], [7.857, 9.764, 5.919], [8.891, 3.351, 9.249], [2.882, 7.818, 11.933], [8.753, 5.523, 7.791], [1.642, 5.239, 5.377], [2.854, 1.404, 11.655], [5.622, 3.816, 6.113], [9.032, 7.354, 5.957], [8.516, 5.862, 6.227], [7.829, 0.635, 11.544], [4.952, 2.414, 6.461], [0.114, 0.086, 11.446], [9.152, 8.893, 6.385], [4.192, 6.049, 5.956], [2.104, 0.169, 5.311], [2.278, 7.878, 5.27], [9.487, 4.816, 5.366], [2.87, 1.733, 10.074], [0.515, 9.06, 11.766], [5.515, 5.344, 6.628], [2.284, 7.912, 8.353], [5.284, 9.604, 10.284], [2.138, 6.531, 7.53], [2.01, 1.713, 7.5], [8.954, 10.376, 8.989], [1.379, 7.769, 11.346], [0.185, 5.059, 11.143], [8.099, 3.642, 10.642], [3.814, 0.082, 8.379], [1.738, 9.137, 7.456], [0.081, 5.329, 9.562], [9.257, 0.42, 12.285], [5.236, 8.39, 12.548], [3.859, 0.221, 12.151], [5.199, 9.841, 11.853], [0.465, 4.179, 5.791], [3.65, 2.209, 5.514], [7.122, 5.324, 15.28], [8.65, 8.955, 22.857], [3.403, 1.944, 22.874], [8.87, 7.248, 18.743], [3.403, 8.949, 22.862], [5.846, 5.441, 22.924], [3.703, 7.108, 18.824], [7.275, 1.944, 21.383], [11.09, 1.948, 22.92], [8.65, 1.952, 22.851], [2.03, 8.95, 21.391], [11.092, 5.452, 22.914], [5.034, 0.418, 17.185], [1.719, 1.466, 15.214], [10.041, 9.014, 19.074], [7.515, 5.4, 19.154], [6.358, 9.148, 17.464], [8.964, 3.828, 18.846], [3.402, 5.452, 22.873], [5.846, 1.939, 22.918], [2.032, 1.951, 21.4], [3.429, 3.557, 18.764], [10.399, 0.154, 17.124], [11.415, 3.699, 21.105], [3.618, 0.225, 18.834], [3.439, 7.197, 20.911], [2.26, 8.973, 19.299], [7.559, 9.015, 19.196], [4.785, 1.937, 19.22], [8.687, 7.199, 20.906], [11.532, 5.538, 17.413], [11.413, 7.2, 21.099], [10.011, 2.149, 18.523], [3.442, 3.702, 20.918], [9.945, 7.2, 22.488], [4.694, 0.192, 22.496], [9.015, 0.311, 18.743], [4.85, 5.454, 19.083], [8.688, 3.707, 20.902], [10.997, 2.118, 16.564], [5.846, 8.942, 22.921], [10.077, 5.5, 19.037], [11.092, 8.95, 22.914], [9.942, 0.199, 22.485], [8.686, 0.2, 20.899], [4.799, 8.837, 18.698], [4.97, 3.59, 17.282], [11.414, 0.203, 21.101], [6.159, 0.193, 21.099], [3.364, 2.766, 12.352], [4.675, 6.596, 16.813], [6.164, 3.696, 21.108], [4.694, 7.191, 22.496], [7.589, 2.006, 19.307], [6.135, 5.37, 17.549], [9.942, 3.699, 22.488], [11.467, 8.974, 17.657], [7.276, 8.945, 21.388], [2.332, 1.841, 19.272], [5.904, 8.81, 15.509], [9.944, 4.294, 16.819], [3.438, 0.204, 20.911], [6.162, 7.193, 21.106], [1.873, 3.568, 17.38], [8.652, 5.451, 22.867], [2.529, -0.184, 17.181], [2.033, 5.45, 21.396], [7.281, 5.446, 21.393], [4.698, 3.693, 22.501], [3.179, 6.935, 15.429], [1.761, 5.66, 15.504], [7.31, 7.238, 17.363], [2.317, 7.326, 17.347], [8.484, 3.964, 15.51], [10.272, 7.305, 17.212], [3.319, 0.138, 15.242], [2.301, 5.444, 19.148], [3.352, 5.462, 12.412], [6.64, 7.44, 14.24], [9.473, 2.369, 15.123], [9.227, 4.408, 11.598], [4.694, 6.598, 13.903], [2.483, 8.699, 14.971], [6.198, 1.967, 17.805]]}, "run_times": ["melt and quench of 2 cells with the learned potential PET-MAD, 64 runs (155 atoms): 1,879 to 5,284 s each on 4 vCPUs (AMD EPYC, Intel Xeon).", "r²SCAN relaxation, 128 runs (155 atoms): 81 to 1,087 s each on 16 vCPUs (AMD EPYC, Intel Xeon).", "HSE06 single point, 4 runs (155 atoms): 502 to 830 s each on 16 vCPUs (AMD EPYC, Intel Xeon)."]}